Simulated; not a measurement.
{"series": "SiCl3OC(CH3)(CHC(CH3)(O))*, on the clean faces of conductors", "what_changes": "the face", "about": "These values are gathered from the members' own records, and the series may have further members that aren't given here. A pair of members is compared in the methods that have both. The methods disagree on it if two put it in opposite orders, each by more than any stated margin, and it's otherwise too close to tell if one is within that margin. Signs are counted likewise. A percentage is null where the mean size is within the margin. Agreement between methods doesn't show that they're right.", "quantities": [{"quantity": "the energy of SiCl3OC(CH3)(CHC(CH3)(O))(g) → SiCl3OC(CH3)(CHC(CH3)(O))*, in eV", "methods_and_checks": ["Plane-wave PAW DFT. rev-vdW-DF2 made the structures and vibrations, from starts that learned potentials proposed, and r²SCAN+rVV10, optB88-vdW and RPBE are single points on those structures. optB88-vdW is close kin to rev-vdW-DF2, so their agreement shows little, and RPBE has no dispersion, so it binds large fragments too weakly. A star marks what is adsorbed. Each fragment is alone in its cell on a clean face, where a film that grows is crowded and rough. Energies are electronic, with no zero-point energy unless they say so. Against 9 binding energies of H, O and small molecules on Ru, Rh and Ir, derived from measurements, the mean absolute error was 0.33 eV (29% of the mean size) in rev-vdW-DF2, 0.49 (43%) in r²SCAN+rVV10, 0.33 (29%) in optB88-vdW and 0.29 (25%) in RPBE. In rev-vdW-DF2, all of them were too strong. RPBE's error is mostly that of NH₃ and two alkanes, which it binds too weakly or not at all. In rev-vdW-DF2, 7 differences between them of over 0.2 eV (0.61 on average) were 25% off, and 100% had the right sign. So rev-vdW-DF2 missed our pass mark (0.2 eV and 25%, with differences under 50% off and 85% right in sign). Trends between faces are barely tested. No measured case had a halogen, a precursor or a large ligand, or was on Mo or a compound."], "members": [{"member": "CoSi(100)", "rev-vdW-DF2": -2.15, "r²SCAN+rVV10": -2.42, "optB88-vdW": -2.23, "RPBE": 0.0}, {"member": "CoSi₂(110)", "rev-vdW-DF2": -1.83, "r²SCAN+rVV10": -2.21, "optB88-vdW": -1.92, "RPBE": 0.14}, {"member": "CoSi₂(111)", "rev-vdW-DF2": -1.24, "r²SCAN+rVV10": -1.58, "optB88-vdW": -1.31, "RPBE": 0.54}, {"member": "CsCl-type RuSi(110)", "rev-vdW-DF2": -1.19, "r²SCAN+rVV10": -1.23, "optB88-vdW": -1.33, "RPBE": 0.77}, {"member": "IrSi(011)", "rev-vdW-DF2": -2.17, "r²SCAN+rVV10": -2.53, "optB88-vdW": -2.33, "RPBE": -0.47}, {"member": "MnP-type RhSi(011)", "rev-vdW-DF2": -2.11, "r²SCAN+rVV10": -2.4, "optB88-vdW": -2.31, "RPBE": -0.37}, {"member": "NiSi(010)", "rev-vdW-DF2": -2.51, "r²SCAN+rVV10": -3.03, "optB88-vdW": -2.58}, {"member": "NiSi(111)", "rev-vdW-DF2": -2.12, "r²SCAN+rVV10": -2.36, "optB88-vdW": -2.31, "RPBE": -0.33}, {"member": "NiSi₂(111)", "rev-vdW-DF2": -1.64, "r²SCAN+rVV10": -1.86, "optB88-vdW": -1.83, "RPBE": -0.04}, {"member": "PtSi(011)", "rev-vdW-DF2": -2.53, "r²SCAN+rVV10": -2.96, "optB88-vdW": -2.7, "RPBE": -1.11}, {"member": "ScSi(010)", "rev-vdW-DF2": -3.35, "r²SCAN+rVV10": -3.5, "optB88-vdW": -3.62, "RPBE": -1.55}]}]}